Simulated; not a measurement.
{"material": "amorphous SiO₂/largely crystalline HfO₂ with an oxide layer of Gd, at 3.6×10¹⁴ cations/cm²", "family": "thinner and thicker dipole layers between amorphous silica and largely crystalline hafnia", "design": {"dopant": "Gd", "codopant": null, "share": 50, "cations": 4}, "added_cations_1e14_per_cm2": {"Gd": 3.63}, "method": "Learned potentials made this structure. NEP89 quenched the two films, and PET-MAD relaxed them, and then, with every mass set to 25 u, melted the middle of the stack at 5000 K, held it at 3200 K for 4.5 ps, cooled it to 1400 K in 9 ps and then to 100 K, and relaxed it. r²SCAN in VASP at 420 eV (PAW, Γ point, dipole correction) then relaxed it for up to 12 steps, towards 0.12 eV/Å. Atoms tagged 0 stayed where the potentials put them, and those tagged 2 moved as one body. A threshold shift is the vacuum step of a blank, which is the same stack with a layer of HfO₂, less this stack's. The learned potential is poor for open 4f shells, so it melted Y in place of Gd, and only the DFT relaxation tells the two apart. There Gd is trivalent, with its 4f electrons held in the core, so their levels are left out of the gap. Our DFT code has no PAW file of Eu, Gd or Yb with 4f in the core, so VASP calculated these cells. The undoped ones are our DFT code's. The blank's layer has as many cations as this one. What HSE06 adds to the blank is taken from a blank with eight. No cell was tested for whether bonds still join the silica to the hafnia.", "check_against_measurements": "At this dose the method failed its check. With La, Al and Y, mean shifts from the blank were 0.165 V off, where predicting no shift gives 0.166, though the three came out in the measured order. From the stack with no layer, which wasn't the check's zero, they were 0.05 V off. The measured values were interpolated or scaled from other doses, and the other elements and quantities are unchecked at this one. Measured with Gd alone, in other stacks: about −0.35 V from a cap of unknown dose, though +0.11 V without the gate's silicon overlayer (Caraveo-Frescas et al., Applied Physics Letters, 2012).", "limits": "There is no silicon channel, gate metal or fixed charge, and the layer was put at the interface by hand. The potentials have no explicit long-range electrostatics. PET-MAD's energies favour large dipoles more than r²SCAN's do, so it probably exaggerates differences between layers. The slab's free faces can set its gap. The melt's height is fixed by an assumed volume for each oxide, which the added thickness mostly repeats.", "note": "This is one small glass. Its step scatters from glass to glass by 0.6 to 1.2 V, depending on the layer, so only the mean of many is a prediction. A state's shares are of its weight inside VASP's PAW spheres, and another division would give other shares.", "zero_of_the_shifts": "The blank only adds HfO₂ to HfO₂, which should shift nothing, yet its vacuum step lies 0.21 ± 0.05 V from that of the stack with no layer, for an unknown cause. So the zero of these shifts is unsure by about that much, and those from the blank were mostly more negative than the measured ones.", "threshold_shift_of_all_cells_V": {"mean": -0.266, "standard_error": 0.08, "cells": 127, "mean_from_the_stack_with_no_layer": -0.051}, "r2SCAN": {"vacuum_step_hafnia_less_silica_eV": -1.284, "slab_gap_eV": 3.856, "highest_filled_state_shares": {"O": 0.97, "Si": 0.01, "Hf": 0.0, "Gd": 0.01}, "lowest_empty_state_shares": {"O": 0.15, "Si": 0.0, "Hf": 0.85, "Gd": 0.0}, "threshold_shift_V": -0.354, "largest_force_left_eV_per_angstrom": 0.108, "dopants": {"Gd": {"effective_coordination_number": 4.93, "oxygen_bond_angstrom": 2.271, "share_of_its_oxygens_on_Si": 0.47, "share_of_its_oxygens_on_Hf": 0.59}}, "Si_O_Si_bridges": 42, "oxygens_on_one_Si": 12, "O_O_bonds": 0}, "HSE06_on_that_structure": {"slab_gap_eV": 5.024}, "structure_from_the_learned_potentials": {"cell_angstrom": [10.5, 10.5, 27.0], "elements": "O O Si O Si O Si O O O O Si O Si O O Si O O O O O O Si O O O O Si O O O Si Si Si O O Si O O Si O Si O O Si Si O O Si O Si Si O Si Si O O O O O O O O O O O Si O O Si Si O O Hf Hf O O O Hf Hf O O O O Hf Hf O Hf O Hf Hf O O O O O O O Hf Hf O O O O O O O O O Hf Hf O O O Hf Hf O O Hf O Hf O O O O Hf O Hf Hf O Hf Hf O O O O O Hf O Hf O O O O Gd Gd O O O O Gd O Gd", "tags": "0000110011101101010100000011000010000101101100111010111101000110010010101112212211121221222121112122111121111221121212222122211122211222121212211111111111", "positions_angstrom": [[2.664, 7.051, 7.282], [5.564, 3.476, 7.753], [6.219, 0.589, 6.783], [2.446, 10.055, 8.693], [4.269, 4.447, 11.615], [5.952, 0.457, 10.535], [6.163, 3.412, 6.253], [1.375, 8.033, 5.249], [8.294, 10.366, 9.984], [6.652, 6.788, 9.853], [9.786, 8.795, 11.538], [8.824, 4.387, 7.071], [4.878, 5.937, 11.585], [3.192, 0.296, 13.375], [7.292, 1.156, 7.895], [0.566, 6.278, 11.727], [5.41, 6.345, 5.759], [4.047, 7.228, 9.56], [6.736, 7.254, 5.45], [0.324, 10.412, 9.758], [0.376, 8.959, 7.5], [8.032, 5.595, 7.751], [9.531, 3.603, 8.311], [0.558, 3.048, 8.333], [3.46, 4.846, 8.332], [6.916, 9.828, 6.049], [9.632, 5.343, 15.829], [7.579, 2.505, 10.018], [0.179, 8.973, 5.902], [4.008, 6.889, 5.065], [3.392, 2.081, 8.353], [5.607, 4.732, 5.435], [1.265, 5.153, 12.692], [7.649, 8.38, 6.241], [3.836, 6.4, 8.209], [9.908, 4.815, 5.93], [5.872, 1.86, 5.786], [9.65, 10.322, 10.829], [5.21, 6.528, 7.358], [1.092, 7.946, 9.806], [6.662, 3.502, 13.174], [7.77, 8.082, 7.851], [5.278, 7.19, 10.627], [9.222, 6.801, 9.836], [9.162, 8.438, 5.603], [3.307, 0.58, 7.731], [7.913, 6.811, 8.838], [0.201, 1.535, 16.188], [9.915, 1.125, 11.746], [0.934, 4.253, 5.825], [2.668, 4.506, 12.044], [4.21, 3.451, 8.617], [7.21, 1.03, 9.584], [7.269, 9.781, 12.733], [1.078, 9.292, 8.898], [5.871, 10.056, 11.932], [0.987, 2.714, 5.203], [4.404, 3.561, 10.254], [1.383, 4.032, 7.354], [1.86, 5.415, 5.191], [4.829, 0.07, 7.479], [0.915, 2.994, 9.89], [5.098, 3.639, 12.746], [2.594, 0.757, 6.276], [7.766, 3.491, 6.271], [1.521, 5.67, 14.223], [0.278, 0.039, 5.396], [2.464, 6.873, 5.662], [5.352, 8.561, 11.445], [0.528, 1.597, 7.585], [10.404, 7.424, 10.773], [1.073, 1.298, 6.055], [2.716, 9.742, 14.518], [10.308, 6.825, 18.178], [9.048, 5.226, 17.821], [2.535, 8.577, 21.514], [1.065, 8.58, 20.12], [2.519, 0.197, 11.919], [9.036, 8.588, 19.913], [2.537, 1.575, 21.513], [9.143, 8.713, 17.659], [2.63, 7.131, 17.001], [7.933, 10.298, 18.048], [1.39, 10.328, 21.935], [5.008, 10.322, 18.32], [2.536, 5.073, 21.511], [10.453, 3.326, 20.398], [2.711, 2.967, 17.099], [7.79, 5.078, 21.498], [3.834, 6.826, 21.884], [5.199, 6.827, 20.408], [3.722, 1.433, 17.799], [3.833, 10.326, 21.889], [0.264, 8.51, 16.216], [7.613, 2.006, 16.739], [7.812, 7.152, 17.679], [9.036, 1.577, 19.916], [7.449, 2.192, 12.799], [1.068, 5.076, 20.115], [5.197, 10.327, 20.411], [6.067, 3.294, 16.53], [6.789, 6.714, 14.866], [4.986, 1.574, 16.239], [1.5, 4.94, 16.928], [3.782, 8.581, 19.928], [7.684, 4.716, 12.562], [7.183, 4.792, 17.312], [4.91, 3.313, 18.311], [8.216, 9.232, 15.725], [6.311, 8.578, 20.115], [5.2, 3.326, 20.408], [3.39, 4.979, 17.742], [9.888, 3.38, 18.239], [6.314, 1.575, 20.121], [10.387, 10.175, 14.063], [10.455, 6.827, 20.397], [3.77, 8.616, 17.775], [9.086, 6.83, 21.866], [6.643, 10.325, 21.933], [7.788, 8.578, 21.5], [9.039, 5.079, 19.913], [8.256, 5.665, 14.298], [1.389, 3.327, 21.935], [9.085, 10.33, 21.876], [3.786, 1.574, 19.927], [4.821, 0.172, 13.063], [1.109, 10.243, 15.602], [2.465, 1.739, 13.985], [7.791, 1.576, 21.504], [10.451, 10.33, 20.401], [3.834, 3.323, 21.884], [8.798, 9.097, 13.828], [9.259, 1.461, 17.764], [6.314, 5.078, 20.114], [6.644, 3.331, 21.929], [1.392, 6.824, 21.929], [4.785, 6.737, 18.342], [9.084, 3.329, 21.869], [0.947, 6.586, 16.003], [3.785, 5.073, 19.928], [6.12, 6.634, 16.724], [1.067, 1.578, 20.119], [6.645, 6.829, 21.928], [10.413, 10.306, 18.268], [6.808, 3.91, 14.742], [1.362, 3.214, 15.426], [6.469, 10.403, 16.505], [4.728, 5.031, 16.3], [2.616, 10.285, 17.249], [0.332, 3.808, 12.837], [5.254, 8.484, 16.457], [1.516, 2.001, 11.718], [9.305, 7.188, 13.72], [8.914, 3.105, 11.453]]}, "structure_after_r2SCAN": {"cell_angstrom": [10.5, 10.5, 27.0], "elements": "O O Si O Si O Si O O O O Si O Si O O Si O O O O O O Si O O O O Si O O O Si Si Si O O Si O O Si O Si O O Si Si O O Si O Si Si O Si Si O O O O O O O O O O O Si O O Si Si O O Hf Hf O O O Hf Hf O O O O Hf Hf O Hf O Hf Hf O O O O O O O Hf Hf O O O O O O O O O Hf Hf O O O Hf Hf O O Hf O Hf O O O O Hf O Hf Hf O Hf Hf O O O O O Hf O Hf O O O O Gd Gd O O O O Gd O Gd", "tags": "0000110011101101010100000011000010000101101100111010111101000110010010101112212211121221222121112122111121111221121212222122211122211222121212211111111111", "positions_angstrom": [[2.664, 7.051, 7.282], [5.564, 3.476, 7.753], [6.219, 0.589, 6.783], [2.446, 10.055, 8.693], [4.316, 4.394, 11.603], [5.957, 0.423, 10.513], [6.163, 3.412, 6.253], [1.375, 8.033, 5.249], [8.326, 10.455, 9.985], [6.66, 6.757, 9.844], [9.795, 8.752, 11.457], [8.824, 4.387, 7.071], [4.907, 5.889, 11.572], [3.259, 0.183, 13.312], [7.292, 1.156, 7.895], [0.63, 6.174, 11.583], [5.41, 6.345, 5.759], [4.048, 7.212, 9.566], [6.736, 7.254, 5.45], [0.341, 10.394, 9.738], [0.376, 8.959, 7.5], [8.032, 5.595, 7.751], [9.531, 3.603, 8.311], [0.558, 3.048, 8.333], [3.46, 4.846, 8.332], [6.916, 9.828, 6.049], [9.724, 5.063, 15.589], [7.465, 2.577, 9.917], [0.179, 8.973, 5.902], [4.008, 6.889, 5.065], [3.392, 2.081, 8.353], [5.607, 4.732, 5.435], [1.318, 5.113, 12.626], [7.649, 8.38, 6.241], [3.836, 6.4, 8.209], [9.908, 4.815, 5.93], [5.872, 1.86, 5.786], [9.677, 10.321, 10.817], [5.21, 6.528, 7.358], [1.121, 7.918, 9.765], [6.778, 3.35, 12.943], [7.77, 8.082, 7.851], [5.287, 7.152, 10.624], [9.235, 6.764, 9.799], [9.162, 8.438, 5.603], [3.307, 0.58, 7.731], [7.911, 6.807, 8.83], [0.169, 1.314, 15.973], [10.006, 1.111, 11.725], [0.934, 4.253, 5.825], [2.717, 4.429, 12.019], [4.21, 3.451, 8.617], [7.184, 1.056, 9.576], [7.334, 9.704, 12.662], [1.094, 9.274, 8.887], [5.92, 10.008, 11.9], [0.987, 2.714, 5.203], [4.415, 3.524, 10.236], [1.383, 4.032, 7.354], [1.86, 5.415, 5.191], [4.829, 0.07, 7.479], [0.87, 3.014, 9.895], [5.182, 3.545, 12.668], [2.594, 0.757, 6.276], [7.766, 3.491, 6.271], [1.587, 5.719, 14.101], [0.278, 0.039, 5.396], [2.464, 6.873, 5.662], [5.381, 8.524, 11.424], [0.528, 1.597, 7.585], [10.437, 7.366, 10.717], [1.073, 1.298, 6.055], [2.764, 9.604, 14.414], [10.334, 6.591, 17.891], [9.044, 4.996, 17.546], [2.554, 8.351, 21.211], [1.084, 8.354, 19.817], [2.651, 0.079, 11.824], [9.054, 8.362, 19.61], [2.556, 1.349, 21.21], [9.13, 8.495, 17.391], [2.688, 6.976, 16.77], [7.935, 10.073, 17.741], [1.408, 10.102, 21.631], [5.052, 10.121, 18.02], [2.555, 4.847, 21.208], [10.472, 3.1, 20.095], [2.731, 2.752, 16.854], [7.809, 4.853, 21.195], [3.853, 6.6, 21.58], [5.218, 6.602, 20.105], [3.762, 1.231, 17.509], [3.852, 10.1, 21.586], [0.276, 8.322, 16.012], [7.619, 1.797, 16.476], [7.856, 6.893, 17.411], [9.055, 1.352, 19.613], [7.56, 2.059, 12.524], [1.087, 4.85, 19.812], [5.216, 10.101, 20.107], [6.107, 3.084, 16.222], [6.888, 6.481, 14.619], [4.994, 1.399, 15.932], [1.58, 4.762, 16.776], [3.8, 8.355, 19.624], [7.748, 4.599, 12.317], [7.193, 4.562, 17.065], [4.956, 3.093, 18.015], [8.259, 8.95, 15.49], [6.33, 8.352, 19.811], [5.219, 3.1, 20.104], [3.476, 4.726, 17.476], [9.908, 3.156, 17.945], [6.332, 1.35, 19.818], [10.461, 9.963, 13.899], [10.474, 6.602, 20.093], [3.837, 8.416, 17.501], [9.105, 6.605, 21.563], [6.662, 10.099, 21.629], [7.807, 8.353, 21.196], [9.058, 4.853, 19.61], [8.372, 5.463, 14.062], [1.408, 3.102, 21.631], [9.104, 10.104, 21.573], [3.804, 1.348, 19.624], [4.907, 0.098, 13.074], [1.126, 10.057, 15.474], [2.496, 1.614, 13.877], [7.81, 1.35, 21.2], [10.47, 10.104, 20.098], [3.852, 3.097, 21.58], [8.889, 8.896, 13.624], [9.241, 1.241, 17.498], [6.332, 4.853, 19.81], [6.663, 3.105, 21.626], [1.411, 6.599, 21.626], [4.843, 6.509, 18.057], [9.103, 3.103, 21.566], [0.995, 6.436, 15.913], [3.804, 4.847, 19.624], [6.164, 6.402, 16.439], [1.086, 1.352, 19.815], [6.664, 6.603, 21.624], [10.412, 10.088, 17.982], [7.002, 3.714, 14.518], [1.223, 3.095, 15.269], [6.479, 10.19, 16.136], [4.781, 4.811, 16.003], [2.646, 10.08, 17.062], [0.377, 3.782, 12.84], [5.301, 8.241, 16.182], [1.618, 1.903, 11.668], [9.376, 6.994, 13.465], [9.052, 3.113, 11.149]]}, "run_times": ["melt and quench of 2 cells with the learned potential PET-MAD, 64 runs (154 atoms): 1,945 to 4,539 s each on 4 vCPUs (AMD EPYC, Intel Xeon).", "r²SCAN relaxation in VASP, 128 runs (154 atoms): 628 to 22,147 s each on 16 vCPUs (AMD EPYC, Intel Xeon).", "HSE06 single point in VASP, 4 runs (154 atoms): 990 to 1,889 s each on 16 vCPUs (AMD EPYC)."]}